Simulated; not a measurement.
{"formula": "CrCoRh2", "space_group": "Pmmm", "property": "relaxed structure and formation energy", "method": {"name": "r²SCAN", "program": "dft", "known_error": "On magnetic metals in our tests, it missed measured formation enthalpies by 0.08 eV per atom and volumes by 2% on average. Its competing phases and elements may have used any of our builds. Put on one zero, their energies agreed within 0.13 meV per atom in nine of ten, but about one magnetic run in fifty ended in another state."}, "notes": ["A learned potential took the relaxation's first steps, and DFT finished it. No distortion of lower symmetry was looked for, except any that an order of spins or orbitals brings, so the crystal may be unstable against one.", "The hull is built from a list of measured and predicted phases of these elements, in the same method. Most of those were relaxed by a learned potential and then loosely by DFT, which in a few left the potential's cell as it was.", "In our tests the cohesive energies of 22 transition metals missed by 0.4 eV per atom on average, and a compound carries its elements' errors in proportion.", "The states at the Fermi level are averaged over about 0.1 eV.", "The formation energy is relative to antiferromagnetic bcc Cr, ferromagnetic fcc Co (lower in r²SCAN than its usual form) and fcc Rh.", "Our list of phases has no other structure of this formula, so none was compared.", "r²SCAN puts the magnetic metals Cr, Fe and Co too low in energy beside many of their compounds, so one that has been made can seem unstable, most of all where that element is among its competing phases. In our tests, the formation energies of CoSb, Co₂P, Zr₂Co, HfCo₂, FeGe, FeSi and Cr₃Si lay about 0.1 to 0.2 eV per atom above measured ones, but those of Pt's alloys with Cr or Fe (CrPt₃, FePt, FePt₃ and Fe₃Pt) lay about as far below.", "r²SCAN can give a metal moments that are too large, or that the real one lacks, and can choose the wrong order."], "structure": {"cell": {"a": 2.735, "b": 3.533, "c": 5.423}, "sites": [["Cr", "1a", 0, 0, 0], ["Co", "1c", 0, 0, 0.5], ["Rh", "2t", 0.5, 0.5, 0.2523]], "relaxed_in": "r²SCAN", "before_relaxation": {"source": "a calculated one from the Alexandria database", "space_group": "Pmmm", "cell": {"a": 2.684, "b": 3.597, "c": 5.363}, "sites": [["Cr", "1a", 0, 0, 0], ["Co", "1c", 0, 0, 0.5], ["Rh", "2t", 0.5, 0.5, 0.2512]]}}, "values": {"formation_energy_eV_per_atom": -0.052, "energy_above_hull_meV_per_atom": 62, "cohesive_energy_eV_per_atom": 4.83, "band_gap_eV": 0.0, "states_at_fermi_level_per_eV_per_atom": 0.8, "unenhanced_sommerfeld_coefficient_mJ_per_K2_per_mol_of_atoms": 1.89, "density_g_per_cm3": 10.04, "volume_Å3_per_atom": 13.1, "magnetic_order": "antiferromagnetic", "kind_of_order_is_decided_in_this_method": true, "net_moment_μB_per_formula_unit": 0.0, "dimensions_of_bonding": 3, "is_polar": false, "nearest_neighbours_Å": {"Co–Rh": 2.61, "Cr–Rh": 2.62}, "neighbours": {"Cr": "8 Rh at 2.62 Å, 2 Co at 2.71 Å and 2 Cr at 2.73 Å [cuboctahedron]", "Co": "8 Rh at 2.61 Å, 2 Cr at 2.71 Å and 2 Co at 2.73 Å [cuboctahedron]", "Rh": "4 Co at 2.61 Å, 4 Cr at 2.62 Å and 4 Rh (1 at 2.69, 2 at 2.73 and 1 at 2.74 Å) [cuboctahedron]"}, "lowest_mixture_of_other_formulas": [{"formula": "CrRh3", "space_group": "Pm-3m", "share_of_atoms": 0.5, "formation_energy_eV_per_atom": -0.155, "structure_is_from": "the Materials Project"}, {"formula": "CrRh", "space_group": "P4/mmm", "share_of_atoms": 0.25, "formation_energy_eV_per_atom": -0.15, "structure_is_by_analogy": true}, {"formula": "Co", "share_of_atoms": 0.25}], "energy_above_that_mixture_meV_per_atom": 62}, "run_times": {"relaxation_and_ground_state": ["The learned potential PET-OMat, first guess at the structure, which DFT may not use (4 atoms): 11 s on 4 vCPUs (AMD EPYC).", "r²SCAN single point, 18 runs: from 8 s (4 atoms, 600 k-points, light settings) to 41 s (8 atoms, 300 k-points, spin-polarised, light settings) on 4 vCPUs (Intel Xeon), summing to 6.3 min.", "r²SCAN single point, 2 runs (spin-polarised): 8 s (16 atoms, 180 k-points, light settings) and 19 s (8 atoms, 810 k-points) on 16 vCPUs.", "r²SCAN relaxation, 6 runs (spin-polarised): from 9 s (8 atoms, 392 k-points, 7 steps) to 34 s (16 atoms, 216 k-points, 5 steps) on 16 vCPUs, summing to 1.7 min.", "r²SCAN single point with band energies (8 atoms, 810 k-points, bands at 332 k-points, spin-polarised): 12 s on 16 vCPUs (AMD EPYC).", "Together these used 64 vCPU-minutes."]}}